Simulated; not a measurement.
{"formula": "Mg3Sb2", "space_group": "P-3m1", "property": "point defect", "of": {"defect": "Li on Mg's site", "site": ["Mg", "1a", 0, 0, 0]}, "method": {"name": "r²SCAN+rVV10 supercell at one k-point, searched from several starting structures in PBEsol, corrected for its size, and set against HSE06's band edges", "program": "VASP 6.6.1, with our DFT code for the band edges and the permittivity, and pydefect 0.10.1 for the correction", "known_error": "Twenty-four acceptors' levels were 0.26 eV from measured ones on average, and mostly too deep; formation energies were 0.5 eV off for Schottky and Frenkel pairs, nearly all in halides, and a like calculation of neutral oxygen vacancies was 0.8 eV off."}, "notes": ["Only the nearest neighbours are listed, so longer bonds may be left out.", "The remaining notes are on the crystal's structure and ground state.", "A real form can lie above another if it is made at high pressure or temperature. DFT can also misrank two forms, as r²SCAN puts rutile above anatase, and hcp Co above bcc.", "Without spin–orbit coupling, a narrow gap in r²SCAN+rVV10 of a compound of Sb, Te, Hg or Tl can be too wide as well as too narrow.", "With spin–orbit coupling a gap in r²SCAN+rVV10 is usually too narrow, so it needn't be nearer the real one than the gap without."], "caution": "Some of these results are doubtful; see the notes after them.", "values": {"host_band_gap_eV": 0.62, "stable_charges": [0, -1], "transition_levels": [{"charges": "0/-1", "above_valence_band_eV": 0.01, "below_conduction_band_eV": 0.62, "kind": "shallow acceptor"}], "formation_energy_with_fermi_level_at_valence_band_top_eV": {"0": 0.36, "-1": 0.37}, "formation_energy_with_fermi_level_in_mid_gap_eV": 0.06, "growth_for_these_energies": {"favours_the_defect": "most", "chemical_potentials_from_elements_at_0_K_eV": {"Li": -1.24, "Mg": -0.81}, "in_equilibrium_with": ["elemental Sb", "solid LiMgSb from the Materials Project"]}}, "structure": {"cell": {"a": 4.554, "c": 7.216}, "sites": [["Mg", "1a", 0, 0, 0], ["Mg", "2d", "1/3", "2/3", 0.3666], ["Sb", "2d", "1/3", "2/3", 0.7721]], "relaxed_in": "r²SCAN+rVV10", "starting_structure": "a measured one from the Crystallography Open Database"}, "ground_state": {"method": "r²SCAN+rVV10", "program": "our DFT code", "energy_above_hull_meV_per_atom": 7, "magnetic_order": "none"}, "notes_on_the_results": {"notes": ["Charges from +1 to −1 were calculated, in a supercell of 50 atoms whose images lie 10.7 Å apart. There, at one mean-value k-point, away from Γ, VASP relaxed nine defect structures with PBEsol, and then, with r²SCAN+rVV10, the best at each charge that the defect held. A relaxation stops, often at its first step in the second functional, once it is predicted to gain under 4 meV more in the first or 8 meV in the second, and that gain is counted. One that runs out of steps may have up to 50 meV left. The size correction (after Kumagai and Oba) uses a static permittivity of 25 to 27 by axis. Of two sites it is on the one that is lowest at a charge of −1, by 0.12 eV in PBEsol. Its other charges were started only there, and on another site its levels may differ.", "Aligned by the mean electrostatic potential, HSE06's valence-band top lies 0.16 eV below r²SCAN+rVV10's, and its conduction-band bottom 0.06 eV below r²SCAN+rVV10's, whose gap is 0.52 eV with the supercell's settings. These values leave out spin–orbit coupling, which narrows the ground state's gap by 0.12 eV. Unless it is said below, a deep level stays put while those edges move, so its depth changes by that edge's shift.", "The level (0/−1) is shallow: no deeper state of its hole was found by a search that began in PBEsol, and a hydrogen-like model with a calculated band mass of 0.26 free-electron masses binds it by under 0.01 eV.", "At a charge of −1, it has 6 Sb at 3.13 to 3.16 Å and 6 Mg at 3.65 to 3.70 Å, where Mg had 6 Sb at 3.10 Å and 6 Mg at 3.73 Å.", "With the Fermi level less than 0.25 eV below the conduction-band bottom its energy is below zero, so it would form until it had pushed the Fermi level back.", "The remaining notes are on the crystal's structure and ground state.", "The crystal lies 7 meV per atom above another structure of this formula, one from the Materials Project in space group Ia-3."]}, "run_times": {"this_property": ["Our DFT code, r²SCAN single point, 2 runs (5 atoms): 3 s (100 k-points) and 4 s (320 k-points) on 4 vCPUs (AMD EPYC).", "Our DFT code, r²SCAN single point with band energies, 4 runs (5 atoms): from 4 s (240 k-points, bands at 12 k-points) to 7 s (240 k-points, bands at 118 k-points) on 4 vCPUs (AMD EPYC), summing to 23 s.", "Our DFT code, HSE06 single point with band energies (5 atoms, 144 k-points, bands at 2 k-points): 33 s on 16 vCPUs (AMD EPYC).", "Our DFT code, r²SCAN DFPT Γ-point phonons, permittivity and Born charges with their ground state (5 atoms, 144 k-points, 1,152-point k-mesh for the density and further k-points of its own for the field's response): 46 s on 16 vCPUs (AMD EPYC).", "pydefect, finite-size charge corrections, 8 runs: 1 to 4 s each on 4 vCPUs (AMD EPYC), summing to 20 s.", "Its runs, timed or not, include those on the perfect crystal, and any on an element, but not those behind its hull of competing phases."]}}